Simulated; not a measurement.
{"formula": "NaSr3SbO6", "space_group": "R-3c", "property": "dielectric response", "method": {"name": "r²SCAN perturbation theory, at 0 K", "program": "dft", "known_error": "In our tests against measurements, in r²SCAN, electronic permittivities of main-group and closed-shell compounds were typically 4% too high (65 crystals), and static ones under 20 were 4% off (85, mostly measured at room temperature)."}, "notes": ["The indices and the reflectance, at normal incidence, hold well below the gap and above the vibrations, and the polarisability is by Clausius and Mossotti's relation. A single permittivity is a mean over directions, and the single index and the reflectance follow from the mean electronic permittivity. The principal indices are listed lowest first, and the birefringence is their spread.", "Tensors have x along a and y in the plane of a and b, and a Born tensor is that of the atom at its site's listed position, with a row for each direction of the field.", "The listed frequencies are harmonic, at Γ and transverse, with each degenerate set given once. Stability away from Γ wasn't calculated.", "The values leave out spin–orbit coupling.", "The remaining notes are on the crystal's structure and ground state.", "The gap in r²SCAN is typically 20 to 30% too narrow, by our tests."], "values": {"static_permittivity": 11.9, "electronic_permittivity": 3.38, "ionic_permittivity": 8.5, "refractive_index": 1.84, "principal_refractive_indices": [1.819, 1.849, 1.849], "birefringence": 0.03, "reflectance_below_the_gap": 0.087, "electronic_polarisability_Å3_per_formula_unit": 16.9, "static_permittivity_tensor": [[12.8, 0, 0], [0, 12.8, 0], [0, 0, 9.98]], "electronic_permittivity_tensor": [[3.42, 0, 0], [0, 3.42, 0], [0, 0, 3.31]], "born_charges_e": [{"site": "Na", "mean": 0.99, "tensor": [[0.88, 0, 0], [0, 0.88, 0], [0, 0, 1.22]]}, {"site": "Sr", "mean": 2.46, "tensor": [[2.42, 0, 0], [0, 2.59, 0.3], [0, 0.3, 2.38]]}, {"site": "Sb", "mean": 4.32, "tensor": [[4.46, -0.01, 0], [0.01, 4.46, 0], [0, 0, 4.04]]}, {"site": "O", "mean": -2.12, "tensor": [[-1.99, 0.19, -0.21], [0.18, -2.29, 0.46], [-0.21, 0.45, -2.06]]}], "infrared_active_frequencies_cm-1": [104, 111, 136, 158, 171, 191, 206, 251, 295, 320, 321, 353, 375, 408, 539, 542, 569], "permittivity_that_each_adds": [0.55, 0.28, 0.47, 0.67, 0.53, 2.31, 0.5, 0.01, 0.0, 0.51, 0.09, 1.27, 0.51, 0.19, 0.24, 0.07, 0.3], "other_optical_frequencies_cm-1": [111, 118, 123, 132, 139, 159, 170, 184, 186, 202, 212, 222, 237, 302, 305, 382, 393, 403, 425, 429, 515, 558, 571, 640, 644], "highest_polar_longitudinal_frequency_cm-1": 644}, "structure": {"cell": {"a": 9.777, "c": 11.587}, "sites": [["Na", "6a", 0, 0, 0.25], ["Sr", "18e", 0.3511, 0, 0.25], ["Sb", "6b", 0, 0, 0], ["O", "36f", 0.0249, 0.179, 0.4002]], "relaxed_in": "r²SCAN", "starting_structure": "a calculated one from the Materials Project"}, "ground_state": {"method": "r²SCAN", "program": "dft", "energy_above_hull_meV_per_atom": 0, "magnetic_order": "none"}, "notes_on_the_results": {"notes": ["Of the 8.50 that the ions add to the mean permittivity, 2.31 comes from the vibration at 191 cm⁻¹ (kinetic energy 41% Sr, 33% Na and 21% O) and 1.27 from that at 353 cm⁻¹ (65% O and 31% Sb). The lowest vibration that adds 0.1 or more is at 104 cm⁻¹ (92% Sr), and adds 0.55. The polar vibrations' mean frequency, weighted by what each adds and taken over inverse squares, is 187 cm⁻¹.", "The lowest optical vibration's kinetic energy is 92% Sr, and the highest one's 100% O.", "The structure's symmetry forbids piezoelectricity."]}, "run_times": {"this_property": ["r²SCAN DFPT Γ-point phonons, permittivity and Born charges with their ground state (22 atoms, 32 k-points, further k-points of its own for the field's response): 42 s on 16 vCPUs (AMD EPYC)."]}}